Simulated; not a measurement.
{"material": "P2₁/m Ta₂Se₃(10-1) on P-3m1 Ta₂C(10-10)", "family": "joints between two conductors", "design": {"substrate": "Ta2C", "film": "Ta2Se3", "fit": 1}, "method": "One abrupt interface between two stoichiometric slabs in vacuum, at 0 K, with the film strained to the substrate. Indices are on the axes of each space group's standard setting. Each crystal was relaxed beforehand in r²SCAN+rVV10 in VASP. The learned potential PET-MAD ranked its faces and endings, and with D3 chose the arrangement, and but for magnetic metals and some other magnets set the film's thinning and inner displacements and each slab's far face, which DFT holds as they are. r²SCAN+rVV10 in our DFT code (PAW, 480 eV, dipole correction) relaxed up to 6 Å on each side of the interface, and the same atoms of each slab alone, for up to three pairs of endings. The values are those of the pair with the highest work of separation less the cost of its two cuts, which is the potential's less what the bare slabs gain in DFT.", "check_against_measurements": {"summary": "The works were compared with published values for 30 pairs. The 6 pairs of solid elements, whose values rest on estimated surface energies, were 0.27 J/m² off (root mean square), but the 24 of a metal on a carbide, nitride or boride, mostly measured as liquid drops and then raised by 28% (the median by which the solid metals' calculated surface energies exceed their liquids' measured surface tensions), were 1.3 J/m² too high on average, and their differences hardly beat predicting none (1.15 against 1.26 J/m²). The work functions of 41 faces, nearly all of elements, were 0.31 eV off, and 0.11 eV too low on average. Works between other compounds, and the distance, are unchecked. About a fifth of the library was added after this comparison: most of its magnets, ordered alloys and semimetals, every crystal of over 24 atoms, and those with Pr, Nd or a noble gas.", "properties": {"work of separation": {"bar": "missed, with an error in a change of 1.18 J/m², against a bar of 0.45 and 1.44 for predicting no change", "least_change_taken_as_resolved": "1.45 J/m²"}, "contact potential": {"bar": "missed, with an error in a change of 0.41 eV, against a bar of 0.30 and 0.82 for predicting no change", "least_change_taken_as_resolved": "0.45 eV"}}}, "warnings": ["Nothing tests how far the two crystals would react in time, or whether this interface could be grown. Other faces, endings or oxygen contents can give very different values."], "substrate": {"formula": "Ta2C", "space_group": "P-3m1", "lattice_lengths_A": [3.103, 3.103, 4.935], "face": "(10-10)", "cells_in_the_ending": 1, "outer_planes_before_relaxing": "Ta, C at 0.9 Å, Ta at 1.8 Å, Ta at 2.7 Å", "on_the_relaxed_bare_face": "each element's outermost atom lies at a depth of 0.0 Å for Ta and 0.6 Å for C", "bare_work_function_eV": 3.83}, "film": {"formula": "Ta2Se3", "space_group": "P2_1/m", "lattice_lengths_A": [6.552, 3.415, 9.216], "face": "(10-1)", "cells_in_the_ending": 1, "outer_planes_before_relaxing": "Se₂, Se at 0.5 Å, Ta at 0.8 Å, Ta₂ at 1.8 Å", "on_the_relaxed_bare_face": "each element's outermost atom lies at a depth of 0.0 Å for Se and 1.1 Å for Ta", "note": "The lattice lengths are the unstrained crystal's, and the bare levels the strained film's.", "bare_work_function_eV": 4.6}, "fit": "4 cells of Ta₂Se₃(10-1) on 9 of Ta₂C(10-10), with [1-11] along [1-21-1], in 137.8 Å² and 215 atoms; the film is strained by +4.3% and −2.5% in the plane and −0.7% along its normal", "values": {"work_of_separation_J_per_m2": 1.98, "shortest_distance_across_A": 2.51, "contact_potential_eV": 0.76}, "standard_errors": {"work_of_separation_J_per_m2": 0.15, "contact_potential_eV": 0.25}, "definitions": {"work_of_separation_J_per_m2": "The energy to part the interface into two relaxed slabs, with the film still strained.", "shortest_distance_across_A": "The shortest distance between an atom of the substrate and one of the film.", "contact_potential_eV": "The film's work function less the substrate's, on the bare faces that join.", "standard_errors": "Rough allowances for tied endings, a field in a slab, charge in r²SCAN's bands or a semimetal's gap on the k-mesh. They aren't statistical, and leave out the method's own error."}, "search": ["the learned potential PET-MAD, with D3's dispersion, relaxed 48 placings of 3 pairs of endings, and has a work of separation of 2.18 J/m² for this one", "Ta₂C ends, before relaxing and in one cell of its face, in Ta, C at 0.9 Å, Ta at 1.8 Å, Ta at 2.7 Å", "Ta₂Se₃ ends, before relaxing and in one cell of its face, in Se₂, Se at 0.5 Å, Ta at 0.8 Å, Ta₂ at 1.8 Å"], "other_endings": ["in the same DFT with Ta₂C ending in Ta, Ta at 0.9 Å, C at 1.8 Å, Ta at 2.7 Å, which ranks 0.00 J/m² behind: contact potential +0.27 eV and work of separation 2.29 J/m², with a bare work function of 4.33 eV for Ta₂C and Se–Ta nearest across (its joined cell's furthest atom, of Se, moved 1.08 Å)", "in the same DFT with Ta₂C ending in C, Ta at 0.9 Å, Ta at 1.8 Å, C at 2.7 Å, which ranks 1.17 J/m² behind: contact potential −0.83 eV and work of separation 1.08 J/m², with a bare work function of 5.43 eV for Ta₂C and Se–C nearest across (its joined cell's furthest atom, of Ta, moved 1.66 Å; less sure, for a rearranged joined cell)", "another pair of endings ties with the first, in this ranking or in the potential's alone, so its values could have come first"], "bonding": "shortest distance across 2.51 Å (Se–Ta, the film's atom first); contacts within 1.17 times their covalent radii and 0.7 Å of both atoms' shortest: Se–Ta 13.1 per nm² at 2.51–3.25 Å, Ta–Ta 3.6 per nm² at 3.03–3.31 Å", "structure": {"cell_A": [[9.308, 4.935, 0.0], [-9.308, 9.87, 0.0], [0.0, 0.0, 38.4]], "symbols": "Ta C Ta Ta C Ta Ta C Ta Ta C Ta Ta C Ta Ta C Ta Ta C Ta Ta C Ta Ta C Ta Ta C Ta Ta C Ta Ta C Ta Ta C Ta Ta C Ta Ta C Ta Ta C Ta Ta C Ta Ta C Ta Ta C Ta Ta C Ta Ta C Ta Ta C Ta Ta C Ta Ta C Ta Ta C Ta Ta C Ta Ta C Ta Ta C Ta Ta C Ta Ta C Ta Ta C Ta Ta C Ta Ta C Ta Ta C Ta Ta C Ta Ta C Ta Ta C Ta Ta C Ta Ta C Ta Ta C Ta Ta C Ta Ta C Ta Ta C Ta Ta C Ta Ta C Ta Se Se Se Ta Ta Ta Ta Se Se Se Se Se Se Ta Ta Ta Ta Se Se Se Se Se Se Ta Ta Ta Ta Se Se Se Se Se Se Ta Ta Ta Ta Se Se Se Se Se Se Ta Ta Ta Ta Se Se Se Se Se Se Ta Ta Ta Ta Se Se Se Se Se Se Ta Ta Ta Ta Se Se Se Se Se Se Ta Ta Ta Ta Se Se Se", "substrate_atoms": 135, "positions_from_the_learned_potential_A": [[-4.65, 11.2, 7.41], [-6.2, 9.95, 7.99], [4.65, 3.77, 8.89], [-6.21, 11.18, 9.92], [-4.65, 9.87, 10.74], [6.2, 3.69, 11.62], [-4.65, 11.12, 12.55], [-6.21, 9.87, 13.45], [4.65, 3.68, 14.34], [-6.19, 11.13, 15.26], [-4.63, 9.88, 16.15], [6.19, 3.65, 17.04], [-4.61, 11.04, 17.99], [-6.13, 9.8, 18.85], [4.59, 3.74, 19.69], [-1.55, 6.26, 7.41], [-3.1, 5.01, 7.99], [-1.55, 8.71, 8.89], [-3.1, 6.24, 9.92], [-1.55, 4.93, 10.74], [-0.0, 8.62, 11.62], [-1.55, 6.19, 12.55], [-3.1, 4.94, 13.45], [-1.55, 8.62, 14.34], [-3.11, 6.18, 15.25], [-1.56, 4.92, 16.15], [0.01, 8.58, 16.98], [-1.6, 6.12, 17.96], [-3.13, 4.91, 18.88], [-1.44, 8.6, 19.58], [-1.55, 11.2, 7.41], [-3.1, 9.95, 7.99], [-1.55, 13.64, 8.89], [-3.1, 11.18, 9.92], [-1.55, 9.87, 10.74], [-0.0, 13.56, 11.62], [-1.55, 11.12, 12.55], [-3.1, 9.87, 13.45], [-1.55, 13.55, 14.34], [-3.09, 11.13, 15.26], [-1.54, 9.88, 16.16], [-0.01, 13.5, 16.97], [-1.53, 11.05, 17.99], [-3.05, 9.81, 18.86], [-1.54, 13.61, 19.62], [1.55, 1.32, 7.41], [0.0, 0.08, 7.99], [1.55, 3.77, 8.89], [-0.0, 1.3, 9.92], [-7.76, 9.87, 10.74], [3.1, 3.69, 11.62], [1.55, 1.25, 12.55], [-9.31, 9.87, 13.45], [1.55, 3.68, 14.34], [-0.0, 1.25, 15.26], [-7.75, 9.87, 16.14], [3.1, 3.65, 17.01], [1.6, 1.17, 17.96], [0.05, 14.74, 18.81], [1.51, 3.74, 19.57], [1.55, 6.26, 7.41], [0.0, 5.01, 7.99], [1.55, 8.71, 8.89], [-0.0, 6.24, 9.92], [1.55, 4.93, 10.74], [3.1, 8.62, 11.62], [1.55, 6.19, 12.55], [0.0, 4.94, 13.45], [1.55, 8.62, 14.34], [-0.01, 6.18, 15.25], [1.55, 4.94, 16.15], [3.1, 8.56, 17.0], [1.51, 6.14, 17.97], [-0.04, 4.93, 18.79], [1.53, 8.6, 19.62], [1.55, 11.2, 7.41], [0.0, 9.95, 7.99], [-7.76, 8.71, 8.89], [-0.0, 11.18, 9.92], [1.55, 9.87, 10.74], [-6.21, 8.62, 11.62], [1.55, 11.12, 12.55], [0.0, 9.87, 13.45], [-7.76, 8.62, 14.34], [0.01, 11.12, 15.25], [1.56, 9.86, 16.14], [-6.18, 8.56, 16.95], [1.56, 11.04, 17.95], [0.04, 9.86, 18.84], [-7.71, 8.59, 19.45], [4.66, 6.26, 7.41], [3.1, 5.01, 7.99], [4.65, 8.71, 8.89], [3.1, 6.24, 9.92], [4.65, 4.93, 10.74], [-3.1, 3.69, 11.62], [4.65, 6.19, 12.55], [3.1, 4.94, 13.45], [4.65, 8.62, 14.34], [3.1, 6.18, 15.26], [4.65, 4.94, 16.19], [-3.12, 3.63, 17.01], [4.64, 6.12, 18.03], [3.05, 4.95, 18.89], [4.61, 8.7, 19.68], [-4.65, 6.26, 7.41], [3.1, 9.95, 7.99], [-4.66, 8.71, 8.89], [3.1, 11.18, 9.92], [4.65, 9.87, 10.74], [-3.1, 8.62, 11.62], [-4.65, 6.19, 12.55], [3.1, 9.87, 13.45], [-4.65, 8.62, 14.34], [3.1, 11.12, 15.24], [4.65, 9.85, 16.15], [-3.08, 8.58, 16.97], [-4.68, 6.08, 17.95], [3.07, 9.82, 18.84], [-4.57, 8.57, 19.52], [7.76, 6.26, 7.41], [6.21, 5.01, 7.99], [-1.55, 3.77, 8.89], [6.2, 6.24, 9.92], [7.76, 4.93, 10.74], [-0.0, 3.69, 11.62], [7.76, 6.19, 12.55], [6.21, 4.94, 13.45], [-1.55, 3.68, 14.34], [6.2, 6.18, 15.28], [7.75, 4.94, 16.17], [-0.0, 3.63, 16.99], [7.78, 6.13, 18.01], [6.2, 4.91, 18.91], [-1.57, 3.75, 19.62], [-0.07, 1.48, 30.86], [3.3, 2.73, 30.99], [4.24, 6.22, 30.55], [6.74, 6.28, 30.06], [2.06, 1.25, 29.31], [2.59, 4.4, 29.17], [4.86, 6.81, 28.03], [-1.88, 1.99, 27.74], [1.34, 2.93, 27.52], [4.6, 4.11, 27.42], [4.88, 6.94, 25.04], [1.15, 0.75, 25.14], [2.1, 4.14, 24.65], [4.64, 4.26, 24.42], [7.0, 6.3, 23.47], [0.65, 2.25, 23.15], [2.79, 4.77, 22.27], [5.3, 4.91, 21.99], [-3.08, 3.3, 21.77], [2.64, 2.14, 21.37], [-7.05, 8.88, 30.86], [-3.68, 10.13, 30.99], [6.56, 3.76, 30.55], [-0.24, 13.69, 30.06], [-4.92, 8.65, 29.31], [-4.39, 11.8, 29.17], [7.19, 4.35, 28.03], [-8.86, 9.4, 27.74], [-5.64, 10.33, 27.52], [-2.38, 11.51, 27.42], [7.18, 4.4, 25.27], [-5.83, 8.15, 24.84], [-4.89, 11.58, 24.77], [-2.32, 11.63, 24.48], [-0.25, 14.24, 23.48], [-6.59, 10.17, 23.25], [-4.21, 12.19, 22.36], [-1.68, 12.29, 21.97], [-0.84, 0.97, 21.45], [-4.44, 9.58, 21.88], [-4.72, 6.41, 30.86], [-1.35, 7.67, 30.99], [-0.42, 11.16, 30.55], [2.08, 11.22, 30.06], [-2.59, 6.19, 29.31], [-2.06, 9.33, 29.17], [0.21, 11.75, 28.03], [-6.53, 6.93, 27.74], [-3.31, 7.86, 27.52], [-0.05, 9.05, 27.42], [0.27, 11.86, 25.11], [-3.48, 5.59, 25.12], [-2.51, 9.04, 24.76], [0.04, 9.19, 24.39], [2.4, 11.27, 23.45], [-4.02, 7.22, 23.28], [-1.88, 9.76, 22.39], [0.65, 9.9, 21.93], [-7.76, 8.29, 21.95], [-2.14, 7.09, 21.52], [-2.4, 3.94, 30.86], [0.98, 5.2, 30.99], [1.91, 8.69, 30.55], [4.41, 8.75, 30.06], [-0.27, 3.72, 29.31], [0.27, 6.87, 29.17], [2.54, 9.28, 28.03], [-4.21, 4.46, 27.74], [-0.98, 5.4, 27.52], [2.28, 6.58, 27.42], [2.58, 9.31, 25.18], [-1.14, 3.2, 24.77], [-0.22, 6.63, 24.68], [2.32, 6.71, 24.3], [4.44, 9.32, 23.34], [-1.93, 5.17, 23.2], [0.38, 7.3, 22.24], [2.94, 7.34, 21.69], [-5.36, 6.12, 21.4], [0.18, 4.55, 21.73]], "relaxed_positions_A": [[-4.65, 11.2, 7.41], [-6.2, 9.95, 7.99], [4.65, 3.77, 8.89], [-6.21, 11.18, 9.92], [-4.65, 9.87, 10.74], [6.2, 3.69, 11.62], [-4.65, 11.12, 12.55], [-6.21, 9.87, 13.45], [4.65, 3.68, 14.34], [-6.2, 11.11, 15.28], [-4.64, 9.88, 16.16], [6.18, 3.63, 17.04], [-4.6, 11.03, 18.04], [-6.16, 9.8, 18.89], [4.54, 3.76, 19.71], [-1.55, 6.26, 7.41], [-3.1, 5.01, 7.99], [-1.55, 8.71, 8.89], [-3.1, 6.24, 9.92], [-1.55, 4.93, 10.74], [-0.0, 8.62, 11.62], [-1.55, 6.19, 12.55], [-3.1, 4.94, 13.45], [-1.55, 8.62, 14.34], [-3.12, 6.18, 15.25], [-1.56, 4.92, 16.14], [0.02, 8.57, 16.98], [-1.6, 6.12, 17.93], [-3.1, 4.92, 18.88], [-1.42, 8.54, 19.58], [-1.55, 11.2, 7.41], [-3.1, 9.95, 7.99], [-1.55, 13.64, 8.89], [-3.1, 11.18, 9.92], [-1.55, 9.87, 10.74], [-0.0, 13.56, 11.62], [-1.55, 11.12, 12.55], [-3.1, 9.87, 13.45], [-1.55, 13.55, 14.34], [-3.09, 11.12, 15.28], [-1.54, 9.87, 16.15], [-0.01, 13.49, 16.98], [-1.53, 11.03, 18.03], [-3.05, 9.78, 18.89], [-1.61, 13.5, 19.6], [1.55, 1.32, 7.41], [0.0, 0.08, 7.99], [1.55, 3.77, 8.89], [-0.0, 1.3, 9.92], [-7.76, 9.87, 10.74], [3.1, 3.69, 11.62], [1.55, 1.25, 12.55], [-9.31, 9.87, 13.45], [1.55, 3.68, 14.34], [-0.0, 1.24, 15.28], [-7.75, 9.86, 16.16], [3.09, 3.64, 17.02], [1.57, 1.15, 18.01], [-0.01, 14.7, 18.85], [1.52, 3.8, 19.59], [1.55, 6.26, 7.41], [0.0, 5.01, 7.99], [1.55, 8.71, 8.89], [-0.0, 6.24, 9.92], [1.55, 4.93, 10.74], [3.1, 8.62, 11.62], [1.55, 6.19, 12.55], [0.0, 4.94, 13.45], [1.55, 8.62, 14.34], [-0.01, 6.18, 15.25], [1.54, 4.93, 16.15], [3.11, 8.55, 17.01], [1.5, 6.16, 17.95], [-0.06, 4.95, 18.78], [1.52, 8.63, 19.66], [1.55, 11.2, 7.41], [0.0, 9.95, 7.99], [-7.76, 8.71, 8.89], [-0.0, 11.18, 9.92], [1.55, 9.87, 10.74], [-6.21, 8.62, 11.62], [1.55, 11.12, 12.55], [0.0, 9.87, 13.45], [-7.76, 8.62, 14.34], [0.0, 11.11, 15.26], [1.56, 9.85, 16.14], [-6.18, 8.55, 16.98], [1.57, 11.04, 17.96], [0.05, 9.85, 18.85], [-7.74, 8.56, 19.46], [4.66, 6.26, 7.41], [3.1, 5.01, 7.99], [4.65, 8.71, 8.89], [3.1, 6.24, 9.92], [4.65, 4.93, 10.74], [-3.1, 3.69, 11.62], [4.65, 6.19, 12.55], [3.1, 4.94, 13.45], [4.65, 8.62, 14.34], [3.1, 6.17, 15.27], [4.65, 4.93, 16.17], [-3.11, 3.62, 17.02], [4.65, 6.13, 18.01], [3.05, 5.02, 18.89], [4.62, 8.67, 19.66], [-4.65, 6.26, 7.41], [3.1, 9.95, 7.99], [-4.66, 8.71, 8.89], [3.1, 11.18, 9.92], [4.65, 9.87, 10.74], [-3.1, 8.62, 11.62], [-4.65, 6.19, 12.55], [3.1, 9.87, 13.45], [-4.65, 8.62, 14.34], [3.11, 11.11, 15.26], [4.66, 9.85, 16.14], [-3.09, 8.56, 16.99], [-4.66, 6.08, 17.98], [3.08, 9.81, 18.85], [-4.6, 8.54, 19.55], [7.76, 6.26, 7.41], [6.21, 5.01, 7.99], [-1.55, 3.77, 8.89], [6.2, 6.24, 9.92], [7.76, 4.93, 10.74], [-0.0, 3.69, 11.62], [7.76, 6.19, 12.55], [6.21, 4.94, 13.45], [-1.55, 3.68, 14.34], [6.2, 6.17, 15.28], [7.74, 4.93, 16.17], [-0.0, 3.63, 17.02], [7.76, 6.11, 18.04], [6.17, 4.89, 18.9], [-1.56, 3.77, 19.65], [-0.12, 1.54, 30.94], [3.25, 2.79, 31.07], [4.19, 6.29, 30.63], [6.69, 6.35, 30.14], [2.01, 1.31, 29.38], [2.54, 4.46, 29.24], [4.81, 6.88, 28.11], [-1.93, 2.06, 27.81], [1.29, 2.99, 27.6], [4.55, 4.17, 27.49], [4.85, 6.98, 25.11], [1.14, 0.84, 25.18], [2.12, 4.26, 24.73], [4.65, 4.36, 24.44], [6.99, 6.43, 23.52], [0.69, 2.38, 23.21], [2.82, 4.82, 22.34], [5.32, 5.0, 22.03], [-3.14, 3.4, 21.82], [2.68, 2.25, 21.41], [-7.1, 8.94, 30.94], [-3.73, 10.2, 31.07], [6.51, 3.82, 30.63], [-0.29, 13.75, 30.14], [-4.97, 8.72, 29.38], [-4.44, 11.86, 29.24], [7.14, 4.41, 28.11], [-8.91, 9.46, 27.81], [-5.69, 10.39, 27.6], [-2.43, 11.58, 27.49], [7.18, 4.48, 25.3], [-5.81, 8.25, 24.91], [-4.86, 11.69, 24.79], [-2.31, 11.72, 24.51], [-0.26, 14.43, 23.5], [-6.55, 10.31, 23.3], [-4.15, 12.27, 22.35], [-1.62, 12.45, 22.04], [-0.82, 1.22, 21.47], [-4.42, 9.66, 21.89], [-4.77, 6.47, 30.94], [-1.4, 7.73, 31.07], [-0.47, 11.22, 30.63], [2.04, 11.28, 30.14], [-2.64, 6.25, 29.38], [-2.11, 9.4, 29.24], [0.16, 11.81, 28.11], [-6.58, 6.99, 27.81], [-3.36, 7.93, 27.6], [-0.1, 9.11, 27.49], [0.24, 11.91, 25.2], [-3.53, 5.63, 25.15], [-2.51, 9.16, 24.77], [0.01, 9.27, 24.39], [2.38, 11.39, 23.51], [-4.0, 7.29, 23.32], [-1.85, 9.93, 22.4], [0.69, 10.02, 21.97], [-7.76, 8.44, 22.0], [-2.17, 7.16, 21.54], [-2.45, 4.01, 30.94], [0.93, 5.26, 31.07], [1.86, 8.75, 30.63], [4.36, 8.81, 30.14], [-0.32, 3.78, 29.38], [0.22, 6.93, 29.24], [2.49, 9.34, 28.11], [-4.26, 4.52, 27.81], [-1.03, 5.46, 27.6], [2.23, 6.64, 27.49], [2.54, 9.39, 25.22], [-1.14, 3.3, 24.85], [-0.23, 6.73, 24.69], [2.29, 6.81, 24.31], [4.38, 9.46, 23.36], [-1.97, 5.27, 23.24], [0.35, 7.43, 22.24], [2.92, 7.38, 21.7], [-5.42, 6.28, 21.42], [0.2, 4.68, 21.75]], "largest_force_eV_per_A": 0.025}, "run_times": ["structure search with the learned potential PET-MAD and D3 (215 atoms): 389 s on 16 vCPUs (Intel Xeon).", "r²SCAN+rVV10 relaxation of a slab in our DFT code, 7 runs (80 to 215 atoms): 99 to 1,583 s each on 16 vCPUs (Intel Xeon).", "r²SCAN+rVV10 single point of a slab in our DFT code, 3 runs (215 atoms): 397 to 649 s each on 60 vCPUs (AMD EPYC, Intel Xeon).", "r²SCAN+rVV10 single point of a slab in our DFT code, 4 runs (80 to 135 atoms): 175 to 294 s each on 16 vCPUs (AMD EPYC, Intel Xeon)."]}